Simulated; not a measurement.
{"fragment": "(CH3)3CNH2", "formula": "C4H11N", "covered_by": "Cl*, 9 in the cell, or 8.0 a nm²", "face": "Mo(110)", "about": "Part of a network of reactions for the thermal atomic layer deposition of Mo on itself. The slab was cut from the crystal at rev-vdW-DF2's lattice (a = 3.149 Å), and is 6.7 Å thick, with its lowest 50% of atoms held. In rev-vdW-DF2's tests of this slab with Cl, CO and an adatom, a finer k-mesh than the energies' moved an energy of adsorption by up to 0.03 eV (1.5%), a wider cell (where the site was the same) by 0.02 eV (0.8%), and more held layers by 0.02 eV (0.9%), where the percentages are of those energies' mean size. ", "method": "Plane-wave PAW DFT in our DFT code. rev-vdW-DF2 made the structures and vibrations, from starts that learned potentials proposed, and r²SCAN+rVV10, optB88-vdW and RPBE are single points on those structures. optB88-vdW is close kin to rev-vdW-DF2, so their agreement shows little. RPBE has no dispersion, so it binds large fragments too weakly, to the slab and to each other. A star marks what is adsorbed. Energies are electronic, with no zero-point energy unless they say so. PET-MAD ran with D3 dispersion. The slab is Mo64, with its lowest 32 atoms held, in a cell of 1.12 nm² by 27.5 Å, with a dipole correction. Its k-mesh is 2×2 shifted for structures and 3×3 for energies, which are extrapolated from a Gaussian smearing of 0.2 eV. Each energy had a search for lower electronic states. rev-vdW-DF2's also tested for a magnet, and the other methods have spin only where it found one. In a bond or a structure the slab's atoms are marked (s) and the layer's (l), and z is from the slab's highest atom under the layer alone. Atoms count as bonded within 1.22 times the sum of their covalent radii plus 0.1 Å, and hollows of different stacking aren't told apart. Wavenumbers are with the slab held still, so by the reduced mass the stretch of a bond to one of its atoms is too low, by up to about half where that atom is much the lighter. The layer is held still too, so the stretch of a heavy atom's bond to one of its light atoms can be several times too low. The layer's copies are spectators, and whatever the equation names is added to them. Every structure has that same count, which stay whole on the slab but are arranged anew, and its energy is taken against the layer alone, as its own search arranged it, which needn't be the lowest way. What is added can squeeze the spectators into the rest of a small cell, which can cost more than on a wide face at this coverage. Only a metal atom that is added, bare or in a complex, may bond to spectators, and not if one of its ligands is their like. Any other bond to one counts as another species, and so as another step. Whether such a layer would form, or last at a process's temperature, isn't tested here.", "the_layer_alone_in_rev-vdW-DF2": {"copies_by_their_bonds": {"Cl to 3 Mo": 8, "Cl to 4 Mo": 1}}, "known_errors": ["Against 9 binding energies of H, O and small molecules on Ru, Rh and Ir, derived from measurements, the mean absolute error was 0.33 eV (29% of the mean size) in rev-vdW-DF2, 0.49 (43%) in r²SCAN+rVV10, 0.33 (29%) in optB88-vdW and 0.29 (25%) in RPBE. In rev-vdW-DF2, all of them were too strong. RPBE's error is mostly that of NH₃ and two alkanes, which it binds too weakly or not at all. In rev-vdW-DF2, 7 differences between them of over 0.2 eV (0.61 on average) were 25% off, and 100% had the right sign. So rev-vdW-DF2 missed our pass mark (0.2 eV and 25%, with differences under 50% off and 85% right in sign). Trends between faces are barely tested. No measured case had a halogen, a precursor or a large ligand, or was on Mo or a compound.", "That check is of clean faces. Among spectators only two values were checked, water's binding among O on Ru and CO's barrier to burning among O on Rh (with 0.44 of a layer, against the measured 0.5), and the mean absolute error was 0.18 eV (20% of the mean size) in rev-vdW-DF2, 0.33 (37%) in r²SCAN+rVV10, 0.18 (21%) in optB88-vdW and 0.27 (30%) in RPBE. These are too few for a pass.", "A lower arrangement may exist. A fragment that is no step's reactant has seldom had such a start.", "Of 161 random states and tops on covered faces, a search twice as long from another seed found one lower by over 0.1 eV for 29 (18%), by 1.12 eV at most, and only a higher one for 25. It found one for 1 of the 2 that had none.", "In 14 random cases with no spin in the narrower cells, VASP's r²SCAN+rVV10 gave the saddles' heights over their two ends within 0.008 eV of this program's on average (1.0% of their mean size), and 0.04 eV at worst."], "search": "The learned potential PET-MAD relaxed 72 starts, and then 32 changes to the lowest. Another learned potential relaxed the lowest again. DFT relaxed 5 of the proposed structures.", "reaction": "(CH3)3CNH2(g) → (CH3)3CNH2*", "its_energy_eV": {"covered": {"rev-vdW-DF2": -0.37, "r²SCAN+rVV10": -0.38, "optB88-vdW": -0.49, "RPBE": 1.02, "range": "1.51 eV, 267% of their mean size (0.12 eV without RPBE)", "signs": "differ, but only by RPBE's"}, "clean": {"rev-vdW-DF2": -1.34, "r²SCAN+rVV10": -1.49, "optB88-vdW": -1.4, "RPBE": -0.36}}, "rise_from_the_clean_face_eV": {"rev-vdW-DF2": 0.97, "r²SCAN+rVV10": 1.11, "optB88-vdW": 0.91, "RPBE": 1.38, "range": "0.47 eV, 43% of their mean size (0.20 eV without RPBE)", "signs": "agree"}, "in_rev-vdW-DF2": {"bonded": "N to 1 Mo", "bonded_on_the_clean_face": "N to 1 Mo", "bonds_to_the_slab_Å": {"N14–Mo(s)": [2.39]}, "own_bonds_Å": {"C1–C5": 1.54, "C5–C6": 1.52, "C5–C10": 1.53, "C5–N14": 1.52}, "bader_charge_e": 0.09, "bader_charges_e": {"C1": 0.01, "C5": 0.3, "C6": 0.02, "C10": 0.02, "N14": -1.02}, "work_function_eV": {"the_layer_alone": 4.59, "with_it": 4.19}, "wavenumbers_cm-1": "63 79 97 114 118 158 205 255 283 304 357 386 430 486 526 724 847 906 921 938 998 1003 1105 1125 1174 1254 1315 1353 1356 1382 1423 1426 1431 1444 1456 1460 1540 2932 2952 2956 3000 3009 3013 3017 3040 3074 3291 3346", "to_the_nearest_spectators_Å": ["H16–Cl(l) 2.51", "H15–Cl(l) 2.56", "H7–Cl(l) 2.58"], "structure_Å": "C1 0.00 0.00 4.55; H2 0.97 0.50 4.38; H3 -0.80 0.75 4.44; H4 -0.02 -0.37 5.59; C5 -0.19 -1.17 3.57; C6 0.97 -2.14 3.69; H7 0.83 -3.01 3.04; H8 1.93 -1.66 3.42; H9 1.06 -2.50 4.73; C10 -1.53 -1.86 3.85; H11 -1.79 -2.57 3.05; H12 -2.34 -1.12 3.93; H13 -1.48 -2.40 4.80; N14 -0.22 -0.57 2.17; H15 0.54 0.12 2.15; H16 -1.07 0.00 2.14; Mo(s) -0.08 -1.15 -0.14; Cl(l) -2.03 2.27 1.64; Cl(l) 3.05 0.31 1.71; Cl(l) 2.21 -4.65 1.61"}, "run_times": ["a search for a fragment's layers with the learned potential PET-MAD (80 atoms): 1,005 s on 16 vCPUs (AMD EPYC).", "anneals by molecular dynamics, and relaxations with a learned potential, and not DFT (73 atoms): 76 s on one shared H100.", "relaxations with a learned potential, and not DFT, 2 runs (73 to 89 atoms): 2 s each on one shared H100.", "rev-vdW-DF2 relaxation of a slab in our DFT code, 10 runs (73 to 89 atoms): 45 to 419 s each on 16 vCPUs (AMD EPYC, Intel Xeon).", "rev-vdW-DF2 single point on a slab in our DFT code, with a search for lower electronic states, 5 runs (73 to 89 atoms): 24 to 418 s each on 16 vCPUs (AMD EPYC).", "a search for a fragment's poses with the learned potential PET-MAD (80 atoms): 191 s on 16 vCPUs (AMD EPYC).", "a search for a fragment's poses among spectators with the learned potential PET-MAD (89 atoms): 360 s on 16 vCPUs (Intel Xeon).", "r²SCAN+rVV10 single point on a slab in our DFT code, with a search for lower electronic states, 2 runs (73 to 89 atoms): 129 to 319 s each on 16 vCPUs (AMD EPYC, Intel Xeon).", "optB88-vdW single point on a slab in our DFT code, with a search for lower electronic states, 2 runs (73 to 89 atoms): 62 to 141 s each on 16 vCPUs (AMD EPYC, Intel Xeon).", "RPBE single point on a slab in our DFT code, with a search for lower electronic states, 2 runs (73 to 89 atoms): 37 to 46 s each on 16 vCPUs (AMD EPYC).", "rev-vdW-DF2 force constants of an adsorbate by finite differences in our DFT code, 3 runs (89 atoms): 641 to 942 s each on 16 vCPUs (AMD EPYC, Intel Xeon)."]}